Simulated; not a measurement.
{"film": "amorphous In–Ga–Zn oxide (In:Ga:Zn = 2:2:1)", "defect": "one added H", "method": "Plane-wave PAW DFT in VASP 6.6.1, with the potentials In_d, Ga_d_GW, Zn, O and H, at 450 eV, in a periodic amorphous cell of about 72 metal atoms, made self-consistent at the one k-point (¼, ¼, ¼). Each run begins with a rough one in PBEsol, which in a charged cell gives a BRMIX warning, as it starts from neutral atoms. Every run is a single point at a structure that r²SCAN relaxed in our DFT code, in a cell that a learned potential had quenched. A defect's structure is a minimum from a search about one site. It needn't be the lowest there, nor its charge the stable one. The cell has one defect for about 100 O, and a uniform background cancels any charge. Its O are matched to the perfect film's by the least movement, which also names any vacant site, and a distance from the defect is from the nearest of that site and its H. r²SCAN and LAK are meta-GGAs, and HSE06 is a screened hybrid. A quadrupole coupling, as NMR sees it, is C_Q = eQV_zz/h, where V_zz is the largest principal value in size of the electric field gradient at the nucleus, with the atoms at rest and no spin. η is that tensor's asymmetry, from 0 to 1, and near 1 the sign of C_Q means little. Q is 2.85783 for ²H, −25.58 for ¹⁷O, 772 for ¹¹⁵In, 107 for ⁷¹Ga and 122 for ⁶⁷Zn, in mb (Pyykkö, Mol. Phys. 116, 1328, 2018), the last good to 8%. The cores are frozen, so their polarisation is left out. The atoms described are any H, any hydroxyl's O, the nearest metal to any H on metal and, where electrons are trapped, the nearby metal or pair of metals whose spheres gain most s electrons in r²SCAN. Beside an H, those must also match the metals that hold the electrons in our DFT code. If that leaves no O or no metal, the most changed one is added, which is that within 4 Å whose 1s level the defect moves most, up or down. In, Ga and Zn count as bonded to O within 2.65, 2.35 and 2.5 Å, and to H within 2.45, 2.2 and 2.25, and H to O within 1.3.", "film's_making": "The film is modelled by 8 cubic, periodic and stoichiometric cells of 168 atoms, with no surface and no hydrogen of their own. A learned potential cooled each from a melt, at 10 K/ps from 1,900 to 700 K, at no pressure. r²SCAN relaxed the cells to zero pressure, though a cube keeps a shear stress of about 1 GPa, and aged them: it put a vacancy (neutral, and +2) or a proton at each O, or a hydride beside each metal atom, relaxed, undid that and relaxed again, and kept any form that was over 0.04 eV lower with no O–O or metal–metal bond. A wider search can still find lower ones. A sputtered or ALD film isn't made so, and its structure may differ.", "known_errors": "Against PySCF's r²SCAN with all electrons in 11 small molecules, the gradients at In, Ga and Zn were on average 10 to 12% too small with the usual potentials, and 2 to 4% with semicore ones, which free the next s and p shells. With either they were about 4% too small at O, and 3% too large at H. In four cells of amorphous InGaZnO₄, semicore potentials raised In's by 10%, Ga's by 9% and Zn's by 4%. No value here is corrected for that. In five defects' cells with the usual potentials, a cutoff of 600 eV or four k-points moved an element's in r²SCAN by under 1% on average. No larger cell was tried, and no second code has repeated a film.", "lab_check": "Against seven measured couplings of Zn, Ga and O in crystalline oxides and hydroxides, r²SCAN's median miss was 20%, which misses our bar of 15%, LAK's 20% and HSE06's 18%. r²SCAN's were 20 to 26% too small at three Ga, 43% at the one Zn, and up to 17% too large at three O. With semicore potentials, which we tried afterwards, its median miss was 18%. We found none at In or H, or in a film.", "series": "Quadrupole couplings: added H atoms in amorphous In–Ga–Zn oxide (In:Ga:Zn = 2:2:1)", "cell": {"name": "cell 5, site 118", "atoms_with_no_defect": "In28 Ga28 Zn14 O98", "side_Å": 12.82, "film's_density_g/cm³": 5.88}, "charge": "−1", "hydrogen_is": "H on metal", "atoms_within_4_Å_of_the_defect_or_described_below,_by_their_numbers_in_this_cell,_xyz_in_Å": "H 168: 0.00 0.00 0.00; Ga 41: 1.30 -0.83 0.52; In 14: -1.46 1.11 0.55; O 157: 2.10 0.98 0.18; O 113: -1.76 0.46 -1.60; O 140: -2.25 -0.80 0.73; O 143: 0.28 -1.66 1.90; Ga 44: -2.08 -1.41 -1.07; O 118: 1.62 -2.11 -0.79; O 146: -0.14 2.88 0.53; Zn 69: 2.11 1.39 -1.73; O 138: 1.28 -0.03 -2.88; Ga 37: -1.47 -2.28 1.64; Ga 38: 1.60 2.46 1.40; O 95: -0.97 -1.96 -2.44; O 165: 2.90 -1.22 1.44; O 94: 1.60 1.16 2.86; In 18: -0.78 -0.06 -3.40; O 119: -1.64 1.76 2.64; Ga 47: 1.87 -1.74 -2.54; O 126: -1.85 -3.20 -0.03; In 1: 0.85 -0.78 3.65; O 74: -3.14 2.32 0.01", "about_this_form": ["This form came from a search for H on metal, which usually isn't the lowest at this charge: in r²SCAN a hydroxyl beside a metal–metal bond is often lower."], "nuclei": [{"nucleus": "²H of atom 168", "is": "an H on metal", "neighbours_(and_how_many_O_each_metal_has)": "Ga at 1.63 Å (4 O), In at 1.91 Å (5 O); nearest O at 2.32 and 2.42 Å", "C_Q_MHz": {"r²SCAN": 0.086, "LAK": 0.089, "HSE06": 0.088}, "η": {"r²SCAN": 0.08, "LAK": 0.08, "HSE06": 0.09}}, {"nucleus": "¹⁷O of atom 140", "is": "the most changed O within 4 Å", "neighbours_(and_how_many_O_each_metal_has)": "Ga at 1.91 Å (5 O), Ga at 1.91 Å (5 O), In at 2.08 Å (5 O)", "from_the_defect_Å": 2.5, "in_the_perfect_film": "Ga at 1.95 Å (5 O), In at 2.06 Å (5 O), Ga at 2.06 Å (5 O), Ga at 2.06 Å (5 O)", "moved_from_there_Å": 1.47, "in_the_perfect_film_in_r²SCAN": {"C_Q_MHz": 2.25, "η": 0.45}, "C_Q_MHz": {"r²SCAN": 3.34, "LAK": 3.15, "HSE06": 3.46}, "η": {"r²SCAN": 0.53, "LAK": 0.52, "HSE06": 0.54}}, {"nucleus": "⁷¹Ga of atom 41", "is": "the nearest metal to an H on metal", "neighbours": "O at 1.85, 1.88, 1.91 and 2.01 Å; H at 1.63 Å; nearest metal In at 2.98 Å", "from_the_defect_Å": 1.63, "in_the_perfect_film": "O at 1.86, 1.90, 1.92, 1.93 and 2.06 Å; nearest metal Ga at 2.99 Å", "moved_from_there_Å": 0.2, "in_the_perfect_film_in_r²SCAN": {"C_Q_MHz": 3.3, "η": 0.42}, "C_Q_MHz": {"r²SCAN": -16.9, "LAK": -17.1, "HSE06": -17.0}, "η": {"r²SCAN": 0.09, "LAK": 0.08, "HSE06": 0.09}}], "other_atoms_within_4_Å": {"columns": "the atom (and its neighbours), its distance from the defect in Å, C_Q in MHz in the perfect film in r²SCAN, the same here in r²SCAN, LAK and HSE06, and η here in r²SCAN", "rows": ["In 14 (5 O and 1 H, was 5 O) 1.91 -187 -161 -159 -171 0.70", "O 157 (InGa2Zn) 2.32 2.95 -2.63 -2.57 -2.69 0.81", "O 113 (In3Ga) 2.42 -2.50 2.10 2.00 2.23 0.53", "O 143 (InGa2) 2.54 3.50 5.05 4.74 5.24 0.44", "Ga 44 (5 O) 2.74 -9.0 -16.9 -17.1 -17.5 0.59", "O 118 (Ga2Zn) 2.77 5.57 5.42 5.04 5.63 0.33", "O 146 (In3Ga) 2.94 3.28 2.99 2.84 3.13 0.93", "Zn 69 (5 O, was 4 O) 3.06 20.3 22.5 22.9 23.0 0.79", "O 138 (InGaZn) 3.15 3.97 4.46 4.18 4.64 0.33", "Ga 37 (5 O) 3.17 -12.4 15.1 15.1 15.5 0.57", "Ga 38 (5 O) 3.25 -10.4 -10.3 -10.4 -10.8 0.17", "O 95 (InGa2) 3.27 -4.70 4.55 -4.24 4.77 0.96", "O 165 (In2Ga) 3.46 4.85 4.82 4.51 5.04 0.36", "O 94 (In2GaZn) 3.48 4.61 4.40 4.24 4.51 0.70", "In 18 (6 O) 3.49 -191 -190 -188 -200 0.67", "O 119 (In3Zn) 3.57 2.81 2.76 2.56 2.97 0.93", "Ga 47 (4 O) 3.60 15.2 14.1 14.3 14.7 0.53", "O 126 (InGa3, was Ga3) 3.69 -2.82 2.17 2.13 2.24 0.69", "In 1 (5 O, was 6 O) 3.83 -111 -123 -122 -132 0.47", "O 74 (In2Ga) 3.90 4.04 3.74 3.43 3.99 0.81"]}, "run_times": ["r²SCAN ground state, with core levels and field gradients, in VASP, 2 runs (168 to 169 atoms): 591 to 648 s each on 16 vCPUs (Intel Xeon).", "LAK ground state, with core levels and field gradients, in VASP (169 atoms): 963 s on 16 vCPUs (AMD EPYC).", "HSE06 ground state, with core levels and field gradients, in VASP (169 atoms): 2,659 s on 16 vCPUs (AMD EPYC)."]}